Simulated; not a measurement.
{"title": "Infrared bands before and after a step. SiHCl₃(g) → SiCl₃* + H*, at the two atoms of one dimer (bare Si and bare Si) on Si(001)-2×1", "sort": "dissociative adsorption", "process": "epitaxy on Si from the vapour, or its doping, pretreatment or contamination", "equation": "SiHCl₃(g) → SiCl₃* + H*", "surface": "Si(001)-2×1: rows of dimers, eight to a cell. It is clean. The site is the two atoms of one dimer (Si and Si), which are bare. In the equation, * marks a group on the surface.", "molecules": ["trichlorosilane"], "series": [{"series": "dissociative adsorption, as the reaction changes (crystal: Si; face: (001)-2×1; cover of the other sites: none; at the two atoms of one dimer (bare Si and bare Si))", "what_changes": "the reaction", "here": "SiHCl₃(g) → SiCl₃* + H*"}, {"series": "dissociative adsorption, as the crystal changes (reaction: SiHCl₃(g) → SiCl₃* + H*; face: (001)-2×1; cover of the other sites: none; site: the two atoms of one dimer)", "what_changes": "the crystal", "here": "Si, at the two atoms of one dimer (bare Si and bare Si)"}, {"series": "dissociative adsorption, as the face changes (reaction: SiHCl₃(g) → SiCl₃* + H*; crystal: Si; cover of the other sites: none)", "what_changes": "the face", "here": "(001)-2×1, at the two atoms of one dimer (bare Si and bare Si)"}, {"series": "dissociative adsorption, as the cover of the other sites changes (reaction: SiHCl₃(g) → SiCl₃* + H*; crystal: Si; face: (001)-2×1; at the two atoms of one dimer (bare Si and bare Si))", "what_changes": "the cover of the other sites", "here": "none"}, {"series": "dissociative adsorption, as the site changes (reaction: SiHCl₃(g) → SiCl₃* + H*; crystal: Si; face: (001)-2×1; cover of the other sites: none)", "what_changes": "the site", "here": "at the two atoms of one dimer (bare Si and bare Si)"}, {"series": "dissociative adsorption, as the site's atoms change (reaction: SiHCl₃(g) → SiCl₃* + H*; crystal: Si; face: (001)-2×1; cover of the other sites: none; site: the two atoms of one dimer)", "what_changes": "the site's atoms", "here": "at the two atoms of one dimer (bare Si and bare Si)"}], "method": {"structures": "The slab has 7 atomic layers, and was built at the bulk's r²SCAN+rVV10 lattice constants. Its lowest two layers are held, as is the underside's ending of H. The top's reconstruction and cover were chosen, and weren't tested against others. A learned potential (or in a few steps a rule) proposed the step's product, and r²SCAN+rVV10 in our DFT code relaxed it and the surface before the step. Lower forms may exist. The periodic cell is 15.37 by 15.37 Å at 90°, with about 10 Å of vacuum along z. For this record each method relaxed all but the 64 held atoms again, in that same cell, by our quasi-Newton optimiser on VASP's forces, to 0.015 eV/Å unless a doubt says otherwise.", "dft": "Plane-wave PAW DFT in VASP 6.6.1, with a cutoff of 520 eV, the single k-point (0.25, 0.25), Gaussian smearing of 0.02 eV, a dipole correction, and no spin unless a note says so. A value is r²SCAN+rVV10's unless it names another method.", "vibrations": "Each method's force constants are from central differences of its forces, at ±0.03 Å, or ±0.015 Å for an H on C, N, O, F or another H. Only the atoms whose positions are listed move: the added and the reacting groups, some other groups whose bond to H the step stretches, shortens or turns, and some of the atoms that hold them. The others are held in place, and atoms that a translation of the slab relates share their constants.", "bands": "A band gathers nearby modes with one assignment, and gives their summed intensity and their mean wavenumber, weighted by the intensities of r²SCAN+rVV10's modes. Another method's modes, and those with every moving H replaced by D, are matched by overlap, and left out where that is poor. Modes under 300 cm⁻¹ aren't given, nor the slab's own, nor most that are dark because like groups move out of phase. A band's coupling is the kinetic energy that the held neighbours would have as free masses, as a share of its own. It's stated from 4%, where the band is less sure, and the band is left out from 8%, or from 30% for a ligand's own motion. Some that are given still lie among the slab's own phonons, and would mix with them.", "assignments": "Our code makes the assignments, by each bond's share of the potential energy and the bends' kinetic energies. Shares are rough for bends, and for bonds in a ring or a bridge, so a name with a share under half is unsure too. “On” lists a group's bonded neighbours, and a dash says nothing of a bond's order. Symmetric and antisymmetric compare a bridge's bonds to like atoms, and otherwise the like bonds of the atom that is named first. A force constant is the Cartesian one between the bond's two atoms, along the bond, and not a valence one.", "intensities": "An intensity is the usual double-harmonic one, per mole of cells, for only the named directions of the field. The normal one is from the slope of the whole cell's dipole, so it includes the slab's screening, and is that for a field in the vacuum. That slope is found from the forces in fields of ±0.1 V/Å. The in-plane one sums both directions, from PBEsol's Born charges by perturbation theory, with no dipole correction. These are rough on so few k-points, and what their sum misses zero by is taken off the slab's own heavy atoms. ", "anharmonicity": "“With anharmonicity” is an estimate for stretches of H, which takes each bond as a Morse oscillator whose exponent is from DFT's forces at ±0.06 Å, with one exponent for all of a carbon's H. It's rough for hydrogen-bonded groups."}, "known_errors": ["Against 31 measured bands of groups on semiconductors, r²SCAN+rVV10's wavenumbers (with anharmonicity for stretches of H, and otherwise harmonic) are a median 0.6% off, or 12 cm⁻¹, with 12 too high. 30 are within 6%, and the worst is 7% off. Of 23 differences of 20 cm⁻¹ or more between like bands, 23 have the right sign, and their median error is 30%. That passed our marks, which were a median of 2.5%, nine in ten within 6%, four signs in five, and differences to 50%.", "Intensities weren't checked on surfaces. In 21 measured bands of 8 small gases, r²SCAN+rVV10's are a median 18% off, and lie between 0.7 and 1.6 times the measured ones, which are themselves unsure by 10 to 20%.", "On 10 structures, letting one more shell of atoms move moved the bands above 1200 cm⁻¹ by a median of under 0.1% (at most 0.9%), and moved or split the lower ones by a median 0.7% (at most 7.4%). The former's intensities of over 10 km/mol changed by a median of under 1% (at most 87%).", "On 10 structures, a cutoff of 800 eV with finer grids (or on a metal a finer k-mesh and semicore shells) moved the bands above 1200 cm⁻¹ by a median 0.4% (at most 0.9%), and moved or split the lower ones by a median 0.2% (at most 2.1%). The former's intensities of over 10 km/mol changed by a median 3% (at most 25%).", "Wavenumbers are unscaled, and are for this one structure at rest, with its periodic images moving in phase. Overtones, Fermi resonances, line widths, temperature, other conformers and sites, and coupling to groups that are held are all left out."], "after_the_step": {"moving_atoms": "Si₃HCl₃", "modes_given": "7 of 21", "bands": [{"assignment": "Si–H stretch of SiH on three Si", "at": "Si12", "modes": 1, "harmonic_per_cm": {"r²SCAN+rVV10": 2168, "rev-vdW-DF2": 2087, "PBEsol": 2097}, "with_anharmonicity_per_cm": 2088, "harmonic_with_D_per_cm": 1560, "normal_intensity_km_per_mol": {"r²SCAN+rVV10": 7.9, "rev-vdW-DF2": 8.0, "PBEsol": 6.3}, "in_plane_intensity_km_per_mol": {"PBEsol": 7.6}, "bond_Å": {"r²SCAN+rVV10": 1.491, "rev-vdW-DF2": 1.505, "PBEsol": 1.507}, "force_constant_eV_per_Å2": 16.3}, {"assignment": "bend of SiH on three Si", "at": "Si12", "modes": 2, "harmonic_per_cm": {"r²SCAN+rVV10": 615, "rev-vdW-DF2": 591, "PBEsol": 579}, "range_per_cm": [612, 617], "harmonic_with_D_per_cm": 459, "normal_intensity_km_per_mol": {"r²SCAN+rVV10": 2.1, "rev-vdW-DF2": 2.3, "PBEsol": 9.8}, "in_plane_intensity_km_per_mol": {"PBEsol": 470}}, {"assignment": "antisymmetric Si–Cl stretch of Cl on Si", "at": "Cl146 Cl147 Cl148", "modes": 2, "harmonic_per_cm": {"r²SCAN+rVV10": 563, "rev-vdW-DF2": 538, "PBEsol": 554}, "range_per_cm": [552, 580], "by_field_per_cm": {"normal": 580, "in_plane": 560}, "harmonic_with_D_per_cm": 563, "normal_intensity_km_per_mol": {"r²SCAN+rVV10": 48, "rev-vdW-DF2": 47, "PBEsol": 36}, "in_plane_intensity_km_per_mol": {"PBEsol": 280}, "bond_Å": {"r²SCAN+rVV10": 2.048, "rev-vdW-DF2": 2.068, "PBEsol": 2.055}, "force_constant_eV_per_Å2": 14.5}, {"assignment": "symmetric Si–Cl stretch of Cl on Si", "at": "Cl146 Cl147", "share_percent": 43, "mixed_with": "Si–Si stretch of Si on three Cl and Si (40%)", "modes": 1, "harmonic_per_cm": {"r²SCAN+rVV10": 543, "rev-vdW-DF2": 522, "PBEsol": 530}, "harmonic_with_D_per_cm": 546, "normal_intensity_km_per_mol": {"r²SCAN+rVV10": 10, "rev-vdW-DF2": 6.2, "PBEsol": 12}, "in_plane_intensity_km_per_mol": {"PBEsol": 140}, "bond_Å": {"r²SCAN+rVV10": 2.055, "rev-vdW-DF2": 2.076, "PBEsol": 2.061}, "force_constant_eV_per_Å2": 13.8}, {"assignment": "symmetric Si–Cl stretch of Cl on Si", "at": "Cl146 Cl147 Cl148", "share_percent": 41, "mixed_with": "motion of the slab's own bonds (33%); Si–Si stretch of Si on three Cl and Si (23%)", "coupling_percent": 9, "modes": 1, "harmonic_per_cm": {"r²SCAN+rVV10": 375, "rev-vdW-DF2": 356, "PBEsol": 362}, "harmonic_with_D_per_cm": 373, "normal_intensity_km_per_mol": {"r²SCAN+rVV10": 3.6, "rev-vdW-DF2": 4.5, "PBEsol": 3.9}, "in_plane_intensity_km_per_mol": {"PBEsol": 12}, "bond_Å": {"r²SCAN+rVV10": 2.049, "rev-vdW-DF2": 2.069, "PBEsol": 2.056}, "force_constant_eV_per_Å2": 14.4}], "agreement": "rev-vdW-DF2's wavenumbers lie a mean 4.2% below r²SCAN+rVV10's, and it agrees on the order of 5 of 5 pairs of bands 20 to 200 cm⁻¹ apart. PBEsol's wavenumbers lie a mean 3.3% below r²SCAN+rVV10's, and it agrees on the order of 5 of 5 pairs of bands 20 to 200 cm⁻¹ apart.", "positions_Å": "Si11 8.47 7.69 13.69; Si12 10.88 7.69 13.73; Si145 7.29 7.70 15.71; Cl146 6.02 6.08 15.78; Cl147 6.10 9.38 15.82; Cl148 8.48 7.65 17.36; H149 11.35 7.69 15.14"}, "difference_spectrum": {"about": "r²SCAN+rVV10's harmonic spectrum of the moving groups alone, after the step less before, for a field along the normal, with Gaussian lines 20 cm⁻¹ wide at half height. These are its largest peaks above 950 cm⁻¹ that come from the bands given, each as the km/mol of one line of the same height. A band that only shifts makes a loss beside a gain, though one of the two can be too low or too weak to be listed. Gases aren't included. Nor are any groups that were held, whose intensities can change by as much or more, as an adsorbate screens or turns them.", "peaks": [{"per_cm": 2168, "gain": 7.9, "mostly": "Si–H stretch of SiH on three Si"}]}, "notes": ["No bands were calculated before the step, where the reacting site has only bare atoms."], "run_times": ["r²SCAN+rVV10 relaxation in VASP, after a rough warm-up in PBEsol (149 atoms): 1,035 s on 32 vCPUs (AMD EPYC).", "r²SCAN+rVV10 force constants and dipole derivatives by finite differences in VASP, after a rough warm-up in PBEsol, 2 runs (149 atoms): 7,132 to 14,405 s each on 32 vCPUs (AMD EPYC).", "r²SCAN+rVV10 forces in two fields along the normal in VASP, after a rough warm-up in PBEsol (149 atoms): 1,345 s on 32 vCPUs (AMD EPYC).", "rev-vdW-DF2 relaxation in VASP, after a rough warm-up in PBEsol (149 atoms): 2,278 s on 16 vCPUs (Intel Xeon).", "rev-vdW-DF2 force constants and dipole derivatives by finite differences in VASP, after a rough warm-up in PBEsol (149 atoms): 18,730 s on 16 vCPUs (Intel Xeon).", "rev-vdW-DF2 forces in two fields along the normal in VASP, after a rough warm-up in PBEsol (149 atoms): 1,469 s on 16 vCPUs (Intel Xeon).", "PBEsol relaxation in VASP, after a rough warm-up in PBEsol (149 atoms): 951 s on 16 vCPUs (AMD EPYC).", "PBEsol force constants and dipole derivatives by finite differences in VASP, after a rough warm-up in PBEsol (149 atoms): 6,903 s on 16 vCPUs (Intel Xeon).", "PBEsol Born charges by perturbation theory in VASP, after a rough warm-up in PBEsol (149 atoms): 5,367 s on 16 vCPUs (AMD EPYC).", "PBEsol forces in two fields along the normal in VASP, after a rough warm-up in PBEsol (149 atoms): 768 s on 16 vCPUs (AMD EPYC)."]}